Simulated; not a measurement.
{"formula": "KAgF3", "space_group": "Pnma", "property": "orbital make-up of the electronic states", "method": {"name": "r²SCAN, with Löwdin's projections of the states", "program": "our DFT code", "known_error": "In our tests on 61 crystals, our DFT code and VASP agreed within 0.05 eV on a centre and 1 point on a share nine times in ten, but another choice of orbitals often changes a share by 10 to 60% of itself, and typically moves a centre by 0.1 eV, or by 0.3 for an early metal's d and 0.7 for a metal's p."}, "notes": ["Our DFT code projects the states on free atoms' orbitals, made orthogonal by Löwdin's method, and our own script averages over energy, so counts and shares are approximate.", "A shell's centre is the mean energy of the middle 80% of its filled states, over all its element's atoms, and its marks are the means around their 10% and 90% points. Its count includes its share of the bonds, so a formally empty shell has one too.", "What a shell has below the lowest energy that is counted, as in the 2s bands of N, O and F, is left out, so its count can be short.", "Energies are from the valence-band top, and states are counted down to −12 eV, or −17 for K 3p. A shell may have gaps between its marks, so its centre is a mean and needn't be a level. Weight in a distant band can pull a mark far out, and the centre too.", "The shares of the highest filled and the lowest empty state are means over any states that are degenerate with them. Those within 0.3 eV can differ, since a flatter band nearby can outweigh that state.", "The rest of the states lies in shells that aren't named, such as most elements' outer s, or in no orbital, as between the atoms. Most metals' empty p shells aren't projected on, so their neighbours' counts and shares take in part of that weight.", "The remaining notes are on the crystal's structure and ground state.", "r²SCAN can choose the wrong magnetic order, or give one to a crystal that really has none."], "caution": "The crystal's structure or ground state is in some doubt; see the notes after the results.", "values": {"filled_shells": {"K 3p": {"electrons_per_atom": 6.0, "centre_eV": -11.85, "lower_mark_eV": -11.9, "upper_mark_eV": -11.8}, "Ag 4d": {"electrons_per_atom": 9.3, "centre_eV": -2.99, "lower_mark_eV": -5.4, "upper_mark_eV": -1.2}, "F 2p": {"electrons_per_atom": 5.7, "centre_eV": -3.65, "lower_mark_eV": -5.5, "upper_mark_eV": -1.8}}, "shares_within_0.3_eV_of_the_valence_band_top_percent": {"Ag 4d": 50, "F 2p": 48, "the rest": 2}, "shares_within_0.3_eV_of_the_conduction_band_bottom_percent": {"Ag 4d": 58, "F 2p": 39, "the rest": 3}, "shares_of_the_highest_filled_state_percent": {"Ag 4d": 49, "F 2p": 49, "the rest": 2}, "shares_of_the_lowest_empty_state_percent": {"Ag 4d": 61, "F 2p": 36, "the rest": 3}}, "structure": {"cell": {"a": 6.212, "b": 8.339, "c": 6.179}, "sites": [["K", "4c", 0.0402, 0.25, 0.4916], ["Ag", "4a", 0, 0, 0], ["F", "4c", 0.4783, 0.25, 0.5699], ["F", "8d", 0.2292, 0.5385, 0.6917]], "relaxed_in": "r²SCAN", "starting_structure": "a calculated one from the Materials Project"}, "ground_state": {"method": "r²SCAN", "program": "our DFT code", "energy_above_hull_meV_per_atom": 0, "magnetic_order": "antiferromagnetic"}, "notes_on_the_results": {"notes": ["The highest energy at which K 3p holds most of the states is −11.79 eV, and the next band begins 5.20 eV above that.", "The remaining notes are on the crystal's structure and ground state.", "Against the structure on which the magnetic orders were first compared, the lowest one's relaxation strains the crystal by up to 2.6% and shifts atoms by up to 0.14 Å.", "Without a U, the gap in r²SCAN of a compound with moments on an open d shell can be several times too narrow."]}, "run_times": {"this_property": ["Our DFT code, r²SCAN single point with density of states (20 atoms, 100 k-points, 567-point k-mesh for the density of states, spin-polarised): 50 s on 16 vCPUs (AMD EPYC)."]}}